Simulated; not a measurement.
{"formula": "AgAuBr4", "space_group": "C2/c", "property": "Bader charges", "method": {"name": "r²SCAN+rVV10, with Bader's analysis of the density", "program": "our DFT code", "known_error": "In our tests on over 100 crystals, our DFT code's and VASP's mean charges of an element differed by 0.01 e in the median, and by about 0.3 e at most, in perchlorates, where our DFT code's match a calculation with all the electrons."}, "notes": ["A Bader charge is not an oxidation state: in a salt it's usually smaller, and in an alloy it also counts how the atoms share the space.", "Our own script averages the atoms' charges, and gives any maximum of the density on a bond between two like atoms of a non-metal or metalloid to those atoms.", "The values leave out spin–orbit coupling.", "The remaining notes are on the crystal's structure and ground state.", "r²SCAN+rVV10 puts Cu's and Ag's filled d levels too high, so such a compound's gap is typically 1 to 2 eV too narrow, and can close."], "values": {"mean_charges_e": {"Ag": 0.53, "Au": 0.54, "Br": -0.27}, "mean_basin_volumes_Å3": {"Ag": 20.5, "Au": 20.8, "Br": 31.2}}, "structure": {"cell": {"a": 15.937, "b": 4.142, "c": 12.123, "beta": 123.81}, "sites": [["Ag", "4e", 0, 0.2249, 0.25], ["Au", "4c", 0.25, 0.25, 0], ["Br", "8f", 0.0824, 0.2007, 0.9644], ["Br", "8f", 0.177, 0.431, 0.2952]], "relaxed_in": "r²SCAN+rVV10", "starting_structure": "a calculated one from the Open Quantum Materials Database"}, "ground_state": {"method": "r²SCAN+rVV10", "program": "our DFT code", "energy_above_hull_meV_per_atom": 0, "magnetic_order": "none"}, "run_times": {"this_property": ["Our DFT code, r²SCAN+rVV10 single point with Bader charges (12 atoms, 120 k-points): 17 s on 16 vCPUs (Intel Xeon)."]}}